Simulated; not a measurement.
{"formula": "YScMg", "space_group": "P4/nmm", "property": "magnetic ground state among collinear orders", "method": {"name": "r²SCAN", "program": "dft", "known_error": "On metals with no moment on V to Ni or in an f shell in our tests, it told rightly whether a magnet has a net moment or is an antiferromagnet in 4 of 7, gave moments to 7 of 18 that have no magnetic order, and made weak magnets' moments several times too large. Its competing phases and elements may have used any of our builds. Put on one zero, their energies agreed within 0.13 meV per atom in nine of ten, but about one magnetic run in fifty ended in another state."}, "notes": ["The moments are spins alone, and a site's is that within a sphere whose radius is about 0.4 of its atom's shortest bond.", "r²SCAN can give a metal moments that are too large, or that the real one lacks, and can choose the wrong order."], "caution": "Some of these results are doubtful; see the notes after them.", "values": {"magnetic_order": "antiferromagnetic", "kind_of_order_is_decided_in_this_method": false, "net_moment_μB_per_formula_unit": 0.0, "site_moments_μB": {"Y": [0.28, -0.28], "Sc": [0.59, -0.59]}, "list_of_orders": [{"order": "parallel spins", "energy_meV_per_magnetic_atom": 0}, {"order": "the ground state's order (spins opposed in none of the Sc–Sc pairs at 3.31 Å, none of the Sc–Y pairs at 3.43 Å and all of the Y–Y pairs at 7.09 Å)", "energy_meV_per_magnetic_atom": 2.6}, {"order": "spins opposed in none of the Sc–Sc pairs at 3.31 Å, all of the Sc–Y pairs at 3.43 Å and all of the Y–Y pairs at 7.09 Å (0.3 μB on only half of the Y and 0.2 μB on only half of the Sc)", "energy_meV_per_magnetic_atom": 25}, {"order": "spins opposed in all of the Sc–Sc pairs at 3.31 Å, none of the Sc–Y pairs at 3.43 Å and all of the Y–Y pairs at 7.09 Å (0.3 μB on Sc)", "energy_meV_per_magnetic_atom": 44}]}, "structure": {"origin_choice": 2, "cell": {"a": 3.439, "c": 13.805}, "sites": [["Y", "2c", 0.25, 0.25, 0.2431], ["Sc", "2c", 0.25, 0.25, 0.5811], ["Mg", "2c", 0.25, 0.25, 0.9298]], "relaxed_in": "r²SCAN", "starting_structure": "a calculated one from the Alexandria database"}, "ground_state": {"method": "r²SCAN", "program": "dft", "energy_above_hull_meV_per_atom": 71}, "notes_on_the_results": {"notes": ["By their coarse meshes of k-points, the list's energies can be several meV off.", "The magnetic order is undecided, since the lowest states are too close to rank with confidence. One of them has a net moment of 1.3 μB per formula unit, and the values are for another. Spins are parallel out to 10.88 Å, and opposed in all of the Sc–Sc pairs at 11.82 Å and in none at 12.36 Å. The spins form (001) layers 2.2 to 11.6 Å apart, two up and two down.", "This is the lowest state found from 16 collinear starts. The list's distances and energies, per Sc, are from rougher runs with fewer k-points, on the structure relaxed from parallel spins. With the two compared states relaxed and with the full k-points, this state lies 1.2 meV per Sc below parallel spins. The list leaves out further states, from +46 up."]}}